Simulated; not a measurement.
{"formula": "Ce3Nd4SmN8", "space_group": "R-3m", "property": "electric field gradients and quadrupole couplings", "method": {"name": "r²SCAN", "program": "our DFT code", "known_error": "In our tests on 74 crystals, none a known magnet or with a U, 83 quadrupole couplings lay typically 10% from the measured ones, but small ones can be far off, and in four salts with nearly degenerate d orbitals Fe's Mössbauer splittings were mostly 1.6 to 3 times too large."}, "notes": ["The gradients are for atoms at rest. Vzz is the tensor's principal value of largest size. A coupling is the size of eQVzz/h, for the isotope's tabulated quadrupole moment Q (Stone, IAEA, INDC(NDS)-0833, 2021). A site's number counts its element's sites in the structure's order.", "Spin–orbit coupling is left out, which can move the gradients at and beside Ce. In our tests it moved some heavy elements' by next to nothing, and Bi's in Bi₂Se₃ by over half.", "The gradients are those of the magnetic state, whose order, uneven filling of the orbitals or slight distortion can give a site a gradient or an asymmetry that the structure's symmetry forbids. Where it makes a site's atoms differ, the largest is given. An NQR line leaves out the hyperfine field of that order, which would split it.", "In our tests on five metals of lanthanides with 4f in the core, each relaxed in both codes, our DFT code's and VASP's gradients at atoms other than the lanthanide and Pt differed by up to a quarter, and small ones and their asymmetries by more.", "Any hyperfine field from the 4f moments of Nd and Sm is left out.", "The remaining notes are on the crystal's structure and ground state.", "Nd and Sm are calculated as trivalent, with their 4f electrons held in the core, so those moments and levels are left out. Their PAW files are pslibrary's, regenerated with an added f projector that was set by agreement with VASP.", "r²SCAN leaves the 4f electron of trivalent Ce at the Fermi level, which can make an insulator a metal. A partly filled 4f shell has several states in r²SCAN, and a calculation can end in one that is up to 0.1 eV per atom above the lowest.", "r²SCAN can give a metal moments that are too large, or that the real one lacks, and can choose the wrong order."], "caution": "Some of these results are doubtful; see the notes after them.", "structure": {"cell": {"a": 7.217, "c": 17.693}, "sites": [["Ce", "9d", 0.5, 0, 0.5], ["Nd", "3a", 0, 0, 0], ["Nd", "9e", 0.5, 0, 0], ["Sm", "3b", 0, 0, 0.5], ["N", "6c", 0, 0, 0.2467], ["N", "18h", 0.1651, 0.8349, 0.0866]], "relaxed_in": "r²SCAN", "starting_structure": "a calculated one from the Alexandria database"}, "values": {"sites": {"Ce": {"Vzz_1e21_V_per_m2": null}, "Nd1": {"Vzz_1e21_V_per_m2": null}, "Nd2": {"Vzz_1e21_V_per_m2": null}, "Sm": {"Vzz_1e21_V_per_m2": null}, "N1": {"Vzz_1e21_V_per_m2": 0.13, "asymmetry": 0.0, "Vzz_axis": "along c", "isotope": "14N", "quadrupole_coupling_size_MHz": 0.063, "highest_NQR_line_MHz": 0.048}, "N2": {"Vzz_1e21_V_per_m2": 0.2, "asymmetry": 0.73, "Vzz_axis": "along its bonds to Nd and Sm", "isotope": "14N", "quadrupole_coupling_size_MHz": 0.098, "highest_NQR_line_MHz": 0.092}}}, "ground_state": {"method": "r²SCAN", "program": "our DFT code", "energy_above_hull_meV_per_atom": 1, "magnetic_order_without_the_4f_moments_of_Nd_and_Sm": "antiferromagnetic", "kind_of_order_is_decided_in_this_method": false}, "notes_on_the_results": {"notes": ["In 10²¹ V/m², Vzz comes out as +4.35 (asymmetry 0.43) at Ce. That isn't given as a value, since the f shell may be partly filled, and this calculation can't be relied on for which of its orbitals are filled.", "In 10²¹ V/m², Vzz comes out as −3.75 (asymmetry 0.00) at Nd1, −2.79 (asymmetry 0.39) at Nd2 and +3.45 (asymmetry 0.00) at Sm. That isn't given as a value, since the 4f electrons are frozen as a round shell, which leaves out their own gradient.", "At N1, a coarser mesh of k-points changes the gradient by 6%.", "At N2, a coarser mesh of k-points changes the gradient by 7%.", "By Löwdin's projections, N1's p orbital along the axis of Vzz holds 1.38 electrons, and the two across it 1.38 each on average; N2's p orbital along the axis of Vzz holds 1.39 electrons, and the two across it 1.38 each on average. These counts move charge from anions to cations, so they compare only between sites with like neighbours, and to about 0.03 electron. In our tests an imbalance of under 0.2 electron followed the gradient poorly.", "The remaining notes are on the crystal's structure and ground state.", "The magnetic order is undecided, since the lowest states are too close to rank with confidence."]}, "run_times": {"this_property": ["Our DFT code, r²SCAN single point with electric field gradients, 2 runs (32 atoms, spin-polarised): 33 s (196 k-points) and 43 s (108 k-points) on 16 vCPUs.", "Our DFT code, r²SCAN single point (32 atoms, 512 k-points, spin-polarised): 75 s on 16 vCPUs (AMD EPYC).", "Together these used 40 vCPU-minutes."]}}